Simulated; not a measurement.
{"formula": "KUO3", "space_group": "Pm-3m", "property": "altermagnetism and spin splitting", "method": {"name": "r²SCAN+U (U = 1 eV on uranium)", "program": "dft", "known_error": "Its classing of a given order agreed with a second analysis for all 137 antiferromagnets in our tests, so it is as sure as the calculated order and structure."}, "notes": ["In the calculated order, spins are opposed in all of the U–U pairs at 4.31 Å and in none at 6.09 Å. The real crystal's pattern can be another.", "The values leave out spin–orbit coupling.", "The remaining notes are on the crystal's structure and ground state.", "The moments on uranium are the spins alone, without the orbital moment, which opposes the spin and is usually as large or larger. The real moments on uranium, and their order, may be quite different, or they may vanish.", "In our tests on UO₂, CeO₂ and CeF₃, the gap in r²SCAN+U was about 1 to 3 eV too narrow (against the measured gaps in Chen and Kaltsoyannis, J. Phys. Chem. C 126, 11426, 2022; Lukens et al., Chemical Science, 2023; and Itoh et al., Journal of Luminescence, 2009).", "With spin–orbit coupling a gap in r²SCAN+U is usually too narrow, so it needn't be nearer the real one than the gap without.", "r²SCAN+U can choose the wrong magnetic order, or give one to a crystal that really has none."], "values": {"is_altermagnet": false, "largest_spin_moment_within_a_sphere_μB": 0.93}, "measured": ["Measured: ordered moment 0.2 μB (for U, roughly, at a low temperature, by neutron diffraction, on a powder).", "Measured: ordered moment 0.2 μB (for U, low-temperature neutron powder diffraction)."], "structure": {"cell": {"a": 4.308}, "sites": [["K", "1a", 0, 0, 0], ["U", "1b", 0.5, 0.5, 0.5], ["O", "3c", 0, 0.5, 0.5]], "relaxed_in": "r²SCAN+U (U = 1 eV on uranium)", "starting_structure": "a calculated one from the Materials Project"}, "ground_state": {"method": "r²SCAN+U", "program": "dft", "energy_above_hull_meV_per_atom": 0, "magnetic_order": "antiferromagnetic"}, "notes_on_the_results": {"notes": ["It isn't an altermagnet, since a translation takes one spin's atoms to the other's, which makes the two spins' bands the same at every k-point. None of the orders that were searched is one."]}}